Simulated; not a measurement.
{"formula": "FeB2O4", "space_group": "P-1", "property": "band gap and magnetic moments under pressure", "method": {"name": "r²SCAN+U (U = 2.5 eV on Fe), from cells of slightly less and more volume with the shape and atoms relaxed, at 0 K", "program": "dft", "known_error": "In our tests of r²SCAN on nine mostly stiff crystals without moments, the gap's dE/d ln V was on average 1.0 eV from the measured one and its dE/dP 7 meV per GPa, though a soft crystal's error per GPa can be many times that, and those tests say nothing of a magnet's slopes."}, "notes": ["The remaining notes are on the crystal's structure and ground state.", "In our tests on oxides, the gap in r²SCAN with a U missed measured ones by 0.5 eV on average, and was about as often too wide as too narrow.", "r²SCAN+U can choose the wrong magnetic order, or give one to a crystal that really has none."], "structure": {"cell": {"a": 4.434, "b": 5.5, "c": 5.657, "alpha": 120.13, "beta": 89.89, "gamma": 105.55}, "sites": [["Fe", "2i", 0.255, 0.5054, 0.1626], ["B", "2i", 0.121, 0.1231, 0.4184], ["B", "2i", 0.3775, 0.8759, 0.797], ["O", "2i", 0.0215, 0.2059, 0.6975], ["O", "2i", 0.0374, 0.7812, 0.728], ["O", "2i", 0.462, 0.2177, 0.4403], ["O", "2i", 0.4789, 0.7933, -0.0043]], "relaxed_in": "r²SCAN+U (U = 2.5 eV on Fe)", "starting_structure": "a calculated one from the Materials Project"}, "values": {"gap_slope_with_pressure_meV_per_GPa": -11.4, "gap_slope_with_log_volume_eV": 1.91, "least_direct_gap_slope_with_log_volume_eV": 2.45, "log_moment_slope_with_log_volume": 0.05, "hydrostatic_bulk_modulus_GPa": 167}, "ground_state": {"method": "r²SCAN+U", "program": "dft", "energy_above_hull_meV_per_atom": 17, "band_gap_eV": 3.29, "magnetic_order": "antiferromagnetic"}, "notes_on_the_results": {"notes": ["With 2% less and more volume (steps of 0.02 in ln V), and the shape and atoms relaxed, in the same magnetic order, the pressure changes by +3.68 and −2.99 GPa, which is a bulk modulus of 167 GPa. Each 1% of volume changes a by 0.13%, b by 0.31% and c by 0.48%, and the angles too.", "The r²SCAN+U gap changes by −39 meV when squeezed and by +37 meV when stretched, so dE/d ln V is 1.91 eV and dE/dP is −11.4 meV per GPa.", "The least direct gap changes by −46 meV when squeezed and by +52 meV when stretched, so its dE/d ln V is 2.45 eV and its dE/dP is −14.7 meV per GPa.", "The integral of the spin density's size, which is 0.56 μB per atom, changes by −0.09% when squeezed and by +0.11% when stretched, so d ln m/d ln V is 0.05."]}, "run_times": {"this_property": ["r²SCAN+U relaxation in a fixed cell, 11 runs (28 atoms, 210 k-points, spin-polarised): from 1.8 min to 4.2 min (both of those: 5 steps) on 16 vCPUs, summing to 33 min.", "r²SCAN+U single point with band energies, 3 runs (28 atoms, 210 k-points, spin-polarised): from 27 s (bands at 96 k-points) to 85 s (bands at 97 k-points) on 16 vCPUs, summing to 3.2 min.", "Together these used 9.5 vCPU-hours."]}}